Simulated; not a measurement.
{"film": "amorphous SiOₓ with x = 1.5", "gas": "He", "method": "Plane-wave PAW DFT in VASP 6.6.1, at Γ, in fixed periodic cells with one neutral molecule or atom of the gas. The learned potential PET-MAD-S 1.6, with D3, proposed the sites and paths, and chose the optimiser's steps. Any structure here was then relaxed on r²SCAN+rVV10's own forces, with a cutoff of 400 eV and VASP's standard PAW datasets for most non-metals. Those settings also gave the vibrations, and leave multiple bonds such as N₂'s about 1% too long. Energies are single points at those structures, with more accurate datasets and a cutoff of 600 eV, in r²SCAN+rVV10, rev-vdW-DF2, PBE0-D3(BJ) and r²SCAN. The last lacks long-range dispersion, and any of them may prefer another site or path than the first's. Spin is assumed to be absent. Energies have no zero-point or thermal term, unless they say so.", "cells": "The film is modelled by 5 periodic cells, with no surface, which were chosen from 12 for a low energy and a wide gap. Each was built from chosen groups, with no dangling bond, by Wooten, Winer and Weaire's bond switching on our own rough springs, at a chosen 2.2 g/cm³, so its chemistry is assumed, and a deposited film has more defects. The learned potential PET-MAD-S 1.6 then relaxed each, with or without a brief anneal, and kept whichever of 60 or more local disturbances lowered it, and r²SCAN+rVV10 relaxed it to zero stress. This case tried 5 of them, with their atoms relaxed again in VASP.", "check_against_measurements": "This case has no verdict of its own. r²SCAN+rVV10's medians, with zero-point energy, were compared with measurements by marks that were set beforehand. Plain, melt-quenched amorphous SiO₂ passes, against silica glass. For He, Ne, H₂, O₂, Ar and N₂ the barriers to diffusion are off by 0.11 eV (14%) on average, and the permeabilities, at 200 to 1,000 °C, by a factor of 5. With Kr too, the permeabilities' activation energies are off by 0.16 eV (19%). Ar's barriers are too high, and O₂'s and N₂'s too low. SiO₂ of ordinary density that was built by bond switching is too open: its permeabilities are about 30 times too high, and their activation energies just miss their mark of 25%. A looser set of four barriers to diffusion, whose real films may differ from these cells, is off by 44%, and misses its mark of 35%. He's in amorphous ZrSiO₄ is within 1%, and water's is too low by under 10% in SiO₂ and by about a quarter in porous SiCOH, but H₂'s in hydrogenated carbon is six times too high. Against membranes that probably have pores or defects, with no mark, the activation energies of He and H₂ in SiC:H are six to eight times too high, and in the most methylated SiCOH, He's is about 20% too high and CO₂'s a third of the measured one. So a deposited film may pass a gas far more easily than these cells do.", "known_errors": "These are of the barrier to permeation in r²SCAN+rVV10, with percentages of the values' mean size. A case's cells scatter by 0.42 eV (37%) on average, as a standard deviation, so a median of five is itself rough. In cells of 22 films, nearly all of light elements, eight k-points or single points in a second code (our DFT code) each moved it by under 0.01 eV (under 1%) on average. Relaxing at the final settings moved it by 0.02 eV (1%), mostly through one cell that fell by a fifth. In the learned potential, eight copies of the cell with one molecule lowered it by 0.04 eV (3%) on average, and by up to 0.12 eV, in the 20 that converged. A harder search from another seed gave the same value, to 0.03 eV, in 24 of 28 cells, a lower one in two, a higher one in one, and no path in one. ", "film_alone": {"atoms_in_a_cell": {"Si": 44, "O": 66}, "density_g_per_cm3": 2.21, "median_gap_at_Γ_eV": {"r²SCAN+rVV10": 3.02, "rev-vdW-DF2": 2.71, "PBE0-D3(BJ)": 4.58, "r²SCAN": 3.06}}, "definitions": "A cell's path is the lowest that was found on which the gas can go on without end, in any one direction, through the periodic film. A window is a narrow place between two voids, and a top is a maximum of the energy along a path. The barrier to permeation is the highest top's energy minus the free gas's, and is negative where the whole path lies below that. The barrier to diffusion is that top's energy minus the cell's lowest site's, for a gas that has come to equilibrium among the sites. The gas has to stay whole, with no new covalent bond, though it may bind to a metal's ion, and H₂O, NH₃, HF and H₂ to any cation. Nothing here includes pinholes, cracks, grain boundaries, pores wider than a cell or transport after a reaction, any of which can carry far more in a real film. The potential searched the windows, dropping any hop in which the gas reacts, and it alone shows that a path joins up. DFT converged those of its tops that could be the highest, and their rivals, and then relaxed to both sides of the highest. A ring is a loop of the film's bonds at that top. The gas is followed in straight lines from the top to the minima on both sides, and may cross the smallest ring well before or after the top, which counts only if that ring is still whole. A larger ring is also named if one was found around the gas at the top. A top's lowest vibration is taken for the one along the path, and is left out. The gas's vibrations are harmonic, with the film held. One whose force constant is negative or under 0.05 eV/Å² is listed as soft, and is raised to that wherever it's used. The film's strain energy is that of its atoms as they stand, with the gas taken away, minus the relaxed film's. Two of the film's atoms count as bonded up to 0.33 Å beyond their covalent radii's sum, but not a metal to a metal, Si or Ge, nor two cations that only share an edge. A bond is listed as broken or made only if their distance also changes by more than 0.5 Å.", "cells_with_a_value": 5, "median_barrier_to_permeation_eV": {"r²SCAN+rVV10": 0.17, "rev-vdW-DF2": 0.21, "PBE0-D3(BJ)": 0.18, "r²SCAN": 0.22}, "methods_with_dispersion_agree_on_that": {"on_the_sign": true, "spread_eV": 0.04, "as_a_percent_of_r²SCAN+rVV10's": 24}, "median_barrier_to_diffusion_eV": {"r²SCAN+rVV10": 0.22, "rev-vdW-DF2": 0.27, "PBE0-D3(BJ)": 0.23, "r²SCAN": 0.22}, "r²SCAN+rVV10's_medians_with_the_gas's_zero-point_energy_eV": {"permeation": 0.21, "diffusion": 0.24}, "rough_permeability": {"about": "By transition-state theory at each cell's highest top alone: (kT/h) × (q_top/q_gas) × exp(−E/kT) × L²/(3V) ÷ RT. E is the barrier to permeation with no zero-point energy, L the path's repeat and V the cell's volume. q_top is the partition function of the gas's vibrations there, less the lowest, and q_gas the free ideal gas's in a unit volume, both from the bottoms of their wells. Every method takes r²SCAN+rVV10's vibrations. For a dilute gas, the flux through a film is this times the difference in pressure, divided by the thickness. It leaves out other paths and tops, tunnelling, the film's own motion and any change in the film on heating. It's therefore uncertain by a power of ten at best, and by many where the barrier is high, the film is cold or the cells differ.", "median_log10_of_mol_per_m_s_Pa": {"25 °C": {"r²SCAN+rVV10": -16.4, "rev-vdW-DF2": -17.0, "PBE0-D3(BJ)": -16.5, "r²SCAN": -17.2}, "200 °C": {"r²SCAN+rVV10": -15.2, "rev-vdW-DF2": -15.6, "PBE0-D3(BJ)": -15.3, "r²SCAN": -15.7}, "400 °C": {"r²SCAN+rVV10": -14.5, "rev-vdW-DF2": -14.8, "PBE0-D3(BJ)": -14.6, "r²SCAN": -14.9}, "900 °C": {"r²SCAN+rVV10": -13.9, "rev-vdW-DF2": -14.0, "PBE0-D3(BJ)": -13.9, "r²SCAN": -14.1}}, "r²SCAN+rVV10's_in_each_cell": {"25 °C": [-19.0, -16.4, -16.3, -21.6, -13.7], "200 °C": [-16.9, -15.2, -15.1, -18.4, -13.4], "400 °C": [-15.8, -14.5, -14.5, -16.8, -13.2], "900 °C": [-14.7, -13.9, -13.8, -15.1, -12.9]}}, "by_cell": {"cell 1": {"search": "The potential tried 74 windows and relaxed 29 hops among 21 sites, in 11,471 force calls. The path repeats after 11.9 Å. DFT was run at 1 of its 5 tops, and at 3 of rival paths.", "highest_top": {"energy_above_the_free_gas_eV": {"r²SCAN+rVV10": 0.31, "rev-vdW-DF2": 0.36, "PBE0-D3(BJ)": 0.33, "r²SCAN": 0.35}, "r²SCAN+rVV10": {"it_is": "a converged saddle", "zero-point_energy_above_the_free_gas's_eV": 0.05, "gas's_wavenumbers_per_cm": [390, 450], "nearest_contacts_Å": "He···O 2.34, He···O 2.36, He···O 2.45, He···O 2.45, He···O 2.58, He···Si 2.80", "gas's_Bader_charge": -0.02, "from_its_centre_to_the_untouched_film's_nearest_atom_Å": 2.16, "film's_largest_move_Å": "O 0.18", "film's_strain_energy_eV": 0.05, "film's_bonds_changed": "none", "film's_atoms_within_4_Å_of_that_centre": "O 1.23 1.86 -0.70; O -1.67 0.21 1.65; O -1.27 -2.06 0.39; O 1.27 -2.04 -0.50; O -1.38 2.17 -0.22; Si 1.52 -1.31 -1.95; Si -2.42 -1.10 0.98; Si 1.73 1.03 -2.03; Si 0.10 2.87 -0.13; Si -0.02 -2.96 -0.07; O 0.21 -1.73 -2.86; Si -1.22 0.52 3.19; O -3.42 -0.69 -0.27; O 0.38 3.30 1.40; O 0.02 -0.46 3.64; O 0.80 1.50 -3.31; Si -2.73 2.86 0.43"}}, "barrier_to_diffusion_eV": {"r²SCAN+rVV10": 0.35, "rev-vdW-DF2": 0.42, "PBE0-D3(BJ)": 0.38, "r²SCAN": 0.36}, "the_step_across_that_top_in_r²SCAN+rVV10": {"gas's_move_Å": 5.6, "film's_largest_move_Å": 0.0, "smallest_ring_found_that_the_gas_passes_through": "Si₇O₆", "top_above_the_minima_on_its_two_sides,_at_the_relaxations'_settings_eV": [0.35, 0.29]}}, "cell 2": {"search": "The potential tried 74 windows and relaxed 31 hops among 23 sites, in 7,813 force calls. The path repeats after 12.1 Å. DFT was run at 2 of its 4 tops, and at 2 of rival paths.", "highest_top": {"energy_above_the_free_gas_eV": {"r²SCAN+rVV10": 0.17, "rev-vdW-DF2": 0.21, "PBE0-D3(BJ)": 0.18, "r²SCAN": 0.22}, "r²SCAN+rVV10": {"it_is": "a converged saddle", "zero-point_energy_above_the_free_gas's_eV": 0.04, "gas's_wavenumbers_per_cm": [250, 410], "nearest_contacts_Å": "He···O 2.38, He···O 2.50, He···O 2.55, He···O 2.61, He···O 2.69, He···Si 2.70", "gas's_Bader_charge": -0.02, "from_its_centre_to_the_untouched_film's_nearest_atom_Å": 2.28, "film's_largest_move_Å": "O 0.22", "film's_strain_energy_eV": 0.03, "film's_bonds_changed": "none", "film's_atoms_within_4_Å_of_that_centre": "O -2.10 -1.09 0.26; O 2.17 1.08 -0.62; O -1.60 1.10 1.66; O 1.86 -1.53 -1.02; O 0.74 2.21 1.34; Si 2.09 -0.08 -1.71; O 0.82 0.25 -2.68; Si -2.58 -0.15 1.46; Si 2.22 1.96 0.73; Si -0.75 2.48 1.94; Si 1.19 -3.01 -1.14; Si -2.42 -2.55 -0.38; Si -0.94 -2.93 -2.04; O 3.06 1.10 1.83; O -0.94 -1.76 -3.20; Si 0.16 -0.73 -3.81; O 1.31 -3.65 0.35; O -2.62 -1.05 2.81"}}, "barrier_to_diffusion_eV": {"r²SCAN+rVV10": 0.22, "rev-vdW-DF2": 0.27, "PBE0-D3(BJ)": 0.23, "r²SCAN": 0.22}, "the_step_across_that_top_in_r²SCAN+rVV10": {"gas's_move_Å": 4.9, "film's_largest_move_Å": 0.0, "smallest_ring_found_that_the_gas_passes_through": "Si₇O₅", "top_above_the_minima_on_its_two_sides,_at_the_relaxations'_settings_eV": [0.2, 0.21]}}, "cell 3": {"search": "The potential tried 71 windows and relaxed 22 hops among 23 sites, in 4,843 force calls. The path repeats after 12.2 Å. DFT was run at 3 of its 7 tops, and at 0 of rival paths.", "highest_top": {"energy_above_the_free_gas_eV": {"r²SCAN+rVV10": 0.17, "rev-vdW-DF2": 0.21, "PBE0-D3(BJ)": 0.16, "r²SCAN": 0.21}, "r²SCAN+rVV10": {"it_is": "a converged saddle", "zero-point_energy_above_the_free_gas's_eV": 0.04, "gas's_wavenumbers_per_cm": [220, 410], "nearest_contacts_Å": "He···O 2.42, He···O 2.47, He···O 2.48, He···O 2.56, He···O 2.76, He···Si 2.97", "gas's_Bader_charge": -0.02, "from_its_centre_to_the_untouched_film's_nearest_atom_Å": 2.3, "film's_largest_move_Å": "O 0.12", "film's_strain_energy_eV": 0.03, "film's_bonds_changed": "none", "film's_atoms_within_4_Å_of_that_centre": "O -0.79 1.89 1.28; O -0.66 -1.79 -1.56; O 1.39 -2.05 0.08; O 0.09 2.24 -1.22; O 1.28 -0.78 2.31; Si 2.30 -1.42 1.23; Si 0.28 -2.85 -0.78; Si -0.30 3.01 0.17; O -0.23 0.39 -3.01; Si -1.14 -0.94 -2.85; Si -1.56 1.28 2.58; O -2.52 0.00 2.25; O 3.31 -0.25 0.69; Si 0.10 1.95 -2.81; O -0.48 0.70 3.63; Si 0.83 -0.24 3.77; O -0.69 -3.81 0.08"}}, "barrier_to_diffusion_eV": {"r²SCAN+rVV10": 0.22, "rev-vdW-DF2": 0.26, "PBE0-D3(BJ)": 0.22, "r²SCAN": 0.22}, "the_step_across_that_top_in_r²SCAN+rVV10": {"gas's_move_Å": 4.9, "film's_largest_move_Å": 0.1, "smallest_ring_found_that_the_gas_passes_through": "Si₇O₇", "top_above_the_minima_on_its_two_sides,_at_the_relaxations'_settings_eV": [0.05, 0.2]}}, "cell 4": {"search": "The potential tried 71 windows and relaxed 17 hops among 23 sites, in 7,580 force calls. The path repeats after 16.6 Å. DFT was run at 1 of its 5 tops, and at 0 of rival paths.", "highest_top": {"energy_above_the_free_gas_eV": {"r²SCAN+rVV10": 0.48, "rev-vdW-DF2": 0.55, "PBE0-D3(BJ)": 0.48, "r²SCAN": 0.53}, "r²SCAN+rVV10": {"it_is": "a converged saddle", "zero-point_energy_above_the_free_gas's_eV": 0.05, "gas's_wavenumbers_per_cm": [260, 560], "nearest_contacts_Å": "He···O 2.25, He···O 2.26, He···O 2.43, He···O 2.45, He···Si 2.63, He···Si 2.68", "gas's_Bader_charge": -0.02, "from_its_centre_to_the_untouched_film's_nearest_atom_Å": 1.93, "film's_largest_move_Å": "O 0.34", "film's_strain_energy_eV": 0.17, "film's_bonds_changed": "none", "film's_atoms_within_4_Å_of_that_centre": "O -0.18 -2.24 0.23; O -1.17 1.93 -0.09; O 1.48 1.89 0.39; O 1.98 -1.15 -0.89; Si 0.27 2.58 -0.42; Si 1.43 -2.25 0.19; O -3.05 0.00 -0.55; Si -1.72 -2.52 0.65; Si -2.63 1.56 -0.72; O 1.98 -1.81 1.68; O 0.58 2.41 -2.01; Si -3.02 -1.57 -0.97; O 0.39 0.28 -3.68; Si 2.72 2.11 1.40; O -1.10 -0.85 3.50; Si 3.25 -0.73 -1.80; Si -0.13 1.80 -3.34; O -2.41 -1.72 -2.48; O 0.81 0.80 3.78"}}, "barrier_to_diffusion_eV": {"r²SCAN+rVV10": 0.53, "rev-vdW-DF2": 0.59, "PBE0-D3(BJ)": 0.53, "r²SCAN": 0.53}, "the_step_across_that_top_in_r²SCAN+rVV10": {"gas's_move_Å": 3.1, "film's_largest_move_Å": 0.2, "smallest_ring_found_that_the_gas_passes_through": "Si₈O₇", "top_above_the_minima_on_its_two_sides,_at_the_relaxations'_settings_eV": [0.34, 0.33]}}, "cell 5": {"search": "The potential tried 71 windows and relaxed 19 hops among 25 sites, in 2,565 force calls. The path repeats after 12.1 Å. DFT was run at 5 of its 5 tops, and at 0 of rival paths.", "highest_top": {"energy_above_the_free_gas_eV": {"r²SCAN+rVV10": 0.04, "rev-vdW-DF2": 0.04, "PBE0-D3(BJ)": 0.02, "r²SCAN": 0.07}, "r²SCAN+rVV10": {"it_is": "a converged saddle", "zero-point_energy_above_the_free_gas's_eV": 0.03, "gas's_wavenumbers_per_cm": [200, 230], "nearest_contacts_Å": "He···O 2.58, He···O 2.63, He···O 2.63, He···O 3.23, He···O 3.25, He···Si 3.33", "gas's_Bader_charge": -0.01, "from_its_centre_to_the_untouched_film's_nearest_atom_Å": 2.55, "film's_largest_move_Å": "O 0.06", "film's_strain_energy_eV": 0.0, "film's_bonds_changed": "none", "film's_atoms_within_4_Å_of_that_centre": "O -1.68 0.57 -1.87; O 2.49 0.80 -0.31; O -0.46 -1.43 2.17; O 0.42 0.98 3.05; O -2.87 -0.87 1.26; Si -1.90 -2.08 1.77; Si 2.89 0.21 -1.76; Si 0.16 -0.58 3.40; O 2.72 -1.40 -1.72; O 1.91 0.91 -2.82; O -1.60 -3.15 0.58; O -3.31 1.42 0.04; Si -1.87 -0.53 -3.07; Si -2.87 1.63 -1.50; O 2.08 2.49 1.72; Si 3.20 1.73 0.81"}}, "barrier_to_diffusion_eV": {"r²SCAN+rVV10": 0.08, "rev-vdW-DF2": 0.08, "PBE0-D3(BJ)": 0.06, "r²SCAN": 0.07}, "the_step_across_that_top_in_r²SCAN+rVV10": {"gas's_move_Å": 3.5, "film's_largest_move_Å": 0.0, "smallest_ring_found_that_the_gas_passes_through": "Si₁₀O₉", "top_above_the_minima_on_its_two_sides,_at_the_relaxations'_settings_eV": [0.05, 0.05]}}}, "run_times": ["r²SCAN+rVV10 relaxation and vibrations of the free gas, in VASP (1 atoms): 45 s on 16 vCPUs (AMD EPYC).", "single points in r²SCAN+rVV10, then rev-vdW-DF2, then r²SCAN, then PBE0-D3(BJ), in VASP, 16 runs (1 to 111 atoms): 185 to 1,853 s each on 16 vCPUs (AMD EPYC, Intel Xeon).", "r²SCAN+rVV10 relaxation of the film alone, in VASP, 5 runs (110 atoms): 192 to 414 s each on 16 vCPUs (AMD EPYC, Intel Xeon).", "the search for sites and paths with the learned potential PET-MAD-S 1.6, 5 runs (111 atoms): 485 to 1,837 s each on 16 vCPUs (AMD EPYC).", "r²SCAN+rVV10 relaxation of the gas at a site, in VASP, 20 runs (111 atoms): 164 to 794 s each on 16 vCPUs (AMD EPYC, Intel Xeon).", "r²SCAN+rVV10 search for the saddle at a top, in VASP, 17 runs (111 atoms): 316 to 909 s each on 16 vCPUs (AMD EPYC, Intel Xeon).", "r²SCAN+rVV10 relaxations from both sides of the highest top, in VASP, 5 runs (111 atoms): 847 to 1,249 s each on 16 vCPUs (AMD EPYC, Intel Xeon).", "single points in r²SCAN+rVV10, in VASP, 10 runs (110 atoms): 252 to 413 s each on 16 vCPUs (AMD EPYC, Intel Xeon).", "r²SCAN+rVV10 vibrations of the gas in the held film, in VASP, 10 runs (111 atoms): 276 to 428 s each on 16 vCPUs (AMD EPYC, Intel Xeon)."]}